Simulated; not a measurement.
{"formula": "NdEr3S6", "space_group": "P2_1/m", "property": "point defect", "of": {"defect": "interstitial H"}, "method": {"name": "DD-RSH-CAM supercell at one k-point, with the atoms held where r²SCAN left them after a search in PBEsol, and corrected for its size", "program": "VASP 6.6.1, with our DFT code for the band gap and the permittivities, and pydefect 0.10.1 for the correction", "known_error": "Hydrogen's levels were 0.13 eV from measured ones on average in eight semiconductors."}, "notes": ["Charges from +1 to −1 were calculated, in a supercell of 60 atoms whose images lie 11.0 Å apart. There, at one mean-value k-point, away from Γ, VASP relaxed eleven defect structures with PBEsol, and then, with r²SCAN, the best at each charge that the defect held. A relaxation stops, often at its first step in the second functional, once it is predicted to gain under 4 meV more in the first or 8 meV in the second, and that gain is counted. One that runs out of steps may have up to 50 meV left. The size correction (after Kumagai and Oba) uses a static permittivity of 14.3 to 16.9 by axis.", "Only its likeliest places were calculated, so a lower one may have been missed. Only the nearest neighbours are listed, so longer bonds may be left out.", "The remaining notes are on the crystal's structure and ground state.", "Nd and Er are calculated as trivalent, with their 4f electrons held in the core, so those moments and levels are left out. Their PAW files are pslibrary's, regenerated with an added f projector that was set by agreement with VASP.", "The gap in r²SCAN is typically 20 to 30% too narrow, by our tests."], "values": {"host_band_gap_eV": 2.11, "stable_charges": [1, -1], "transition_levels": [{"charges": "+1/-1", "above_valence_band_eV": 1.61, "below_conduction_band_eV": 0.5}]}, "structure": {"cell": {"a": 10.992, "b": 3.952, "c": 11.262, "beta": 108.85}, "sites": [["Nd", "2e", 0.0492, 0.25, 0.1952], ["Er", "2e", 0.1614, 0.25, 0.5868], ["Er", "2e", 0.4412, 0.25, 0.3328], ["Er", "2e", 0.6801, 0.25, 0.0019], ["S", "2e", 0.1186, 0.25, 0.9635], ["S", "2e", 0.3944, 0.25, 0.5584], ["S", "2e", 0.4777, 0.25, 0.1117], ["S", "2e", 0.7343, 0.25, 0.7719], ["S", "2e", 0.8027, 0.25, 0.2513], ["S", "2e", 0.9182, 0.25, 0.5932]], "relaxed_in": "r²SCAN", "starting_structure": "a calculated one from the Materials Project"}, "ground_state": {"method": "r²SCAN", "program": "our DFT code", "energy_above_hull_meV_per_atom": 0, "magnetic_order_without_4f_moments": "none"}, "notes_on_the_results": {"notes": ["VASP then ran DD-RSH-CAM on three of the defect's structures and on the perfect cell, with the atoms held. Those are the states that were stable in r²SCAN or might become so, and the hybrid hasn't tested any other charge. The valence-band top is the perfect cell's highest level, moved by r²SCAN's step from its k-point to the true top, and the gap of 2.1 eV is DD-RSH-CAM's by our DFT code. The 4f electrons of Nd and Er are held in the core, so any band edge, level or trapping that they would bring is left out. DD-RSH-CAM's share of exact exchange falls from 100% at short range to 16% at long range, which is the inverse of the crystal's electronic permittivity, and is half way between at 0.4 Å.", "As the Fermi level rises through the gap, the defect's charge goes from +1 to −1. (+1/−1) lies 1.61 eV above the valence-band top and 0.50 eV below the conduction-band bottom. It takes more than one electron at once (negative U), and there the charge 0 lies 0.46 eV higher by a hydrogen-like estimate.", "Counting from the valence-band top, the study from r²SCAN's energies, in HSE06's gap of 1.8 eV, has (+1/−1) at 1.42 eV. That puts (+1/−1) 0.38 eV below HSE06's conduction-band bottom.", "At a charge of +1, it has 2 S at 1.52 to 1.74 Å. At a charge of −1, it has 2 Er at 2.13 to 2.48 Å and 1 Nd at 2.16 Å."]}, "run_times": {"this_property": ["Our DFT code, r²SCAN DFPT permittivity and Born charges with their ground state (20 atoms, 48 k-points, 336-point k-mesh for the field's response in a reduced basis): 9.8 min on 16 vCPUs (AMD EPYC).", "Our DFT code, RPA@r²SCAN dielectric matrix at one q-point with its ground state (20 atoms, 2 k-points, 1,932 empty bands, 150 eV screening cutoff): 2.1 min on 16 vCPUs (Intel Xeon).", "Our DFT code, DD-RSH-CAM single point (20 atoms, 48 k-points): 4.4 min on 32 vCPUs (Intel Xeon).", "Our DFT code, r²SCAN single point (20 atoms, 24 k-points): 19 s on 4 vCPUs (Intel Xeon).", "Our DFT code, HSE06 single point (20 atoms, 48 k-points): 1.9 min on 32 vCPUs (AMD EPYC).", "Our DFT code, r²SCAN single point with band energies (20 atoms, 48 k-points, bands at 4 k-points): 24 s on 4 vCPUs (Intel Xeon).", "Our DFT code, r²SCAN DFPT Γ-point phonons, permittivity and Born charges with their ground state (20 atoms, 48 k-points, 336-point k-mesh for the field's response in a reduced basis): 34 min on 16 vCPUs (Intel Xeon).", "pydefect, finite-size charge corrections, 13 runs: 2 to 5 s each on 4 vCPUs (AMD EPYC), summing to 33 s.", "Its runs, timed or not, include those on the perfect crystal, and the semilocal search for the defect's structures."]}}